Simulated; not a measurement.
{"formula": "Ni4Ir2Pt3", "space_group": "C2/m", "property": "magnetocrystalline anisotropy and orbital moments", "method": {"name": "r²SCAN with spin–orbit coupling, in the projected form, by second variation, summed by tetrahedra, without the spins' canting", "program": "dft", "known_error": "On 20 ferromagnetic metals in our tests, given their measured structures and orders, it had the measured easy direction for 16 and the anisotropy constant within a factor of two for 10, but another order can reverse its sign. r²SCAN has no unique form for spins that can tilt. On 60 random magnets with small cells, in the DFT code but with smearing, older PAW data and coarser k-meshes, the spin–orbit part in its multicollinear form, which we trust less, differed from the projected form's by a median of 21%, and had the other sign for 6."}, "notes": ["The anisotropy field is 2K/M, the magnetic hardness is √(K/μ₀M²), and the bound on the energy product is for a coercivity as large as that field.", "With so heavy an element, second variation can be a third off a self-consistent result.", "The anisotropy is for 0 K, and includes the dipolar energy. We haven't tested the orbital moments against measurements.", "An element's sites are numbered as they come in the structure.", "The remaining notes are on the crystal's structure and ground state.", "r²SCAN can give a metal moments that are too large, or that the real one lacks, and can choose the wrong order."], "structure": {"cell": {"a": 13.787, "b": 2.689, "c": 6.441, "beta": 90.15}, "sites": [["Ni", "4i", 0.2211, 0, 0.3319], ["Ni", "4i", 0.4411, 0, 0.6686], ["Ir", "4i", 0.3306, 0, 0.9944], ["Pt", "2a", 0, 0, 0], ["Pt", "4i", 0.1123, 0, 0.6502]], "relaxed_in": "r²SCAN", "starting_structure": "a calculated one from the Alexandria database"}, "values": {"anisotropy_constant_MJ_per_m3": 10.9, "anisotropy_energy_meV_per_magnetic_atom": 1.3, "easy_axis": "[−0.08 0 1]", "hard_axis": "b", "direction_is_clear_of_the_k_point_error": true, "anisotropy_field_T": 48, "magnetic_hardness_parameter": 6.48, "bound_on_the_energy_product_kJ_per_m3": 65, "spin_magnetisation_T": 0.57, "orbital_moments_μB": {"spins along [−0.08 0 1]": {"Ni1": 0.047, "Ni2": 0.041, "Ir": 0.042, "Pt1": 0.038, "Pt2": 0.11}, "spins along [1 0 0.36]": {"Ni1": 0.032, "Ni2": 0.027, "Ir": 0.095, "Pt1": 0.064, "Pt2": 0.089}}}, "ground_state": {"method": "r²SCAN", "program": "dft", "energy_above_hull_meV_per_atom": 63, "magnetic_order": "ferromagnetic"}, "notes_on_the_results": {"notes": ["Spin–orbit coupling is added to the collinear state by second variation. In r²SCAN the spin moments within atomic spheres are Ni1 0.99, Ni2 1.03, Ir 0.53, Pt1 0.24, Pt2 0.40 μB. The magnetic atoms are taken to be those of Ni1, Ni2 and Ir.", "The easiest direction is [−0.08 0 1]. Spins along [1 0 0.36] cost 1.35 meV per magnetic atom more, and along b, the hardest, 1.74. The barrier between the first two is K = 10.87 MJ/m³, to within about 0.34 from the k-points and how they are summed.", "In meV per magnetic atom, the energy along [1 0 0.36] less that along [−0.08 0 1] is made of +1.27 from spin–orbit coupling in second variation with smearing, +0.09 from removing the smearing and +0.00 from the dipolar fields between the atoms (without a sample's shape). Half the change in each element's spin–orbit energy is Ni −0.11, Ir +0.69, Pt +0.51. That splits what two elements cause together equally between them, and would add up to the first part if second order were exact.", "Orbital moments are means over a site's atoms, projected on orthogonalised (Löwdin) atomic orbitals, in second variation, and positive where parallel to the atom's spin.", "The dipolar part is summed over the spin density of the run without spin–orbit coupling. It leaves out each atom's field on itself, taking an atom to be all the points that lie nearest to it.", "In its projected form, r²SCAN sees the spin density only along the direction that is being tested, so a tilt of the spins away from that direction has no exchange field. Symmetry lets the spins cant when they lie along some of these directions. The projected form leaves out the energy of that canting, which can exceed the whole anisotropy, and reverse its sign.", "The finest k-mesh has 3,200 points. The directions' energies are summed on it by tetrahedra, which have no smearing but converge more slowly with the k-mesh. The density, the spin and orbital moments and the elements' shares have a Gaussian smearing of 0.1 eV. The PAW data and the cutoff, of 627 eV, are the defaults of the DFT code."]}, "run_times": {"this_property": ["r²SCAN single point (9 atoms, 400 k-points, spin-polarised): 74 s on 8 vCPUs (Intel Xeon).", "NumPy and SciPy, dipolar sum over the spin density: 7 s on 8 vCPUs (Intel Xeon).", "r²SCAN single point with force-theorem magnetic anisotropy, continued from the converged state (9 atoms, 400 k-points, 3,200-point k-mesh for the non-self-consistent bands, spin-polarised): 12 min on 8 vCPUs (Intel Xeon).", "Together these used 1.7 vCPU-hours."]}}